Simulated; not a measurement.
{"formula": "Sc2Fe3Sn", "space_group": "P6_3/mmc", "property": "magnetic ground state among collinear orders", "method": {"name": "r²SCAN", "program": "dft", "known_error": "On metals of V to Ni other than oxides and halides in our tests, it told rightly whether a magnet has a net moment or is an antiferromagnet in 82 of 96, made strong magnets' net moments 14% too large on average, and gave moments to 13 of 22 that have no magnetic order. Its competing phases and elements may have used any of our builds. Put on one zero, their energies agreed within 0.13 meV per atom in nine of ten, but about one magnetic run in fifty ended in another state."}, "notes": ["The moments are spins alone, and a site's is that within a sphere whose radius is about 0.4 of its atom's shortest bond.", "The values with spin–orbit coupling rest on a further run, with no atom moved and the spins started along c. All the others leave it out.", "r²SCAN puts the magnetic metals Cr, Fe and Co too low in energy beside many of their compounds, so one that has been made can seem unstable, most of all where that element is among its competing phases.", "Plain r²SCAN's moments in the antiferromagnetic metals that we tested were about right where the measured ones are large, but 1 to 2 μB too high where those are about 2 μB or less. Plain r²SCAN also gives moments, small or large, to many metals that have no magnetic order."], "caution": "Some of these results are doubtful; see the notes after them.", "structure": {"cell": {"a": 5.181, "c": 8.512}, "sites": [["Sc", "4f", "1/3", "2/3", 0.0654], ["Fe", "6h", 0.8212, 0.6424, 0.25], ["Sn", "2a", 0, 0, 0]], "relaxed_in": "r²SCAN", "starting_structure": "a calculated one from the Alexandria database"}, "values": {"magnetic_order": "antiferromagnetic", "kind_of_order_is_decided_in_this_method": true, "net_moment_μB_per_formula_unit": 0.0, "site_moments_μB": {"Sc": [0.24, -0.24], "Fe": [2.59, -2.59]}, "with_spin_orbit": {"sizes_of_spin_moments_μB": {"Sc": 0.24, "Fe": 2.59}}, "without_it_on_the_same_k_points": {"sizes_of_spin_moments_μB": {"Sc": 0.24, "Fe": 2.59}}, "list_of_orders": [{"order": "the ground state's order (spins opposed in none of the Fe–Fe pairs at 2.40 Å, none at 2.81 Å, none at 4.51 Å and all at 4.56 Å)", "energy_meV_per_magnetic_atom": -10.3}, {"order": "spins opposed in none of the Fe–Fe pairs at 2.40 Å, none at 2.81 Å, none at 4.51 Å and half at 4.56 Å", "energy_meV_per_magnetic_atom": -1.1}, {"order": "parallel spins on Fe with Sc opposed", "energy_meV_per_magnetic_atom": 0}, {"order": "spins opposed in none of the Fe–Fe pairs at 2.40 Å, 2/3 at 2.81 Å, 2/3 at 4.51 Å and 1/3 at 4.56 Å", "energy_meV_per_magnetic_atom": 79}]}, "ground_state": {"method": "r²SCAN", "program": "dft", "energy_above_hull_meV_per_atom": 93}, "notes_on_the_results": {"notes": ["By their coarse meshes of k-points, the list's energies can be several meV off.", "Spins are parallel out to 4.49 Å, and opposed in all of the Fe–Fe pairs at 4.55 Å and in all at 5.14 Å. The spins form alternating (001) layers, 4.3 Å apart.", "This is the lowest state found from 15 collinear starts. The list's distances and energies, per Fe, are from rougher runs with fewer k-points, on the structure relaxed from parallel spins. With the two compared states relaxed and with the full k-points, this state lies 13.5 meV per Fe below the state whose large Fe spins are parallel. The list leaves out further states, from +149 up."]}}